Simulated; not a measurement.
{"formula": "CaAs2O6", "space_group": "P6_3/mcm", "property": "orbital make-up of the electronic states", "method": {"name": "r²SCAN, with Löwdin's projections of the states", "program": "our DFT code", "known_error": "In our tests on 61 crystals, our DFT code and VASP agreed within 0.05 eV on a centre and 1 point on a share nine times in ten, but another choice of orbitals often changes a share by 10 to 60% of itself, and typically moves a centre by 0.1 eV, or by 0.3 for an early metal's d and 0.7 for a metal's p."}, "notes": ["Our DFT code projects the states on free atoms' orbitals, made orthogonal by Löwdin's method, and our own script averages over energy, so counts and shares are approximate.", "A shell's centre is the mean energy of the middle 80% of its filled states, over all its element's atoms, and its marks are the means around their 10% and 90% points. Its count includes its share of the bonds, so a formally empty shell has one too.", "What a shell has below the lowest energy that is counted, as in the 2s bands of N, O and F, is left out, so its count can be short.", "Energies are from the valence-band top, and states are counted down to −12 eV, or −17 for As 4s. A shell may have gaps between its marks, so its centre is a mean and needn't be a level. Weight in a distant band can pull a mark far out, and the centre too.", "The shares of the highest filled and the lowest empty state are means over any states that are degenerate with them. Those within 0.3 eV can differ, since a flatter band nearby can outweigh that state.", "The empty d shell of Ca is projected on for the shares, and not for the counts.", "The d shell of Ca is wide enough to take in part of the neighbours' states, so its weight in the filled states can be too high.", "The remaining notes are on the crystal's structure and ground state.", "The gap in r²SCAN is typically 20 to 30% too narrow, by our tests."], "caution": "Some of these results are doubtful; see the notes after them.", "values": {"filled_shells": {"As 4s": {"electrons_per_atom": 0.7, "centre_eV": -9.14, "lower_mark_eV": -10.9, "upper_mark_eV": -7.2}, "As 4p": {"electrons_per_atom": 1.2, "centre_eV": -5.05, "lower_mark_eV": -6.5, "upper_mark_eV": -3.0}, "O 2p": {"electrons_per_atom": 5.0, "centre_eV": -2.27, "lower_mark_eV": -6.2, "upper_mark_eV": -0.3}}, "shares_within_0.3_eV_of_the_valence_band_top_percent": {"O 2p": 98, "the rest": 1}, "shares_within_0.3_eV_of_the_conduction_band_bottom_percent": {"As 4s": 32, "O 2p": 27, "Ca 3d": 1, "the rest": 40}, "shares_of_the_highest_filled_state_percent": {"O 2p": 98, "the rest": 1}, "shares_of_the_lowest_empty_state_percent": {"As 4s": 30, "O 2p": 23, "the rest": 46}}, "structure": {"cell": {"a": 4.831, "c": 10.293}, "sites": [["Ca", "2a", 0, 0, 0.25], ["As", "4d", "1/3", "2/3", 0], ["O", "12k", 0.3762, 0, 0.1]], "relaxed_in": "r²SCAN", "starting_structure": "a guess, made by putting other elements into another crystal's structure, and relaxing or resizing it with learned potentials"}, "ground_state": {"method": "r²SCAN", "program": "our DFT code", "energy_above_hull_meV_per_atom": 6, "magnetic_order": "none"}, "notes_on_the_results": {"notes": ["The rest of the states lies in shells that aren't named, such as most elements' outer s, or in no orbital, as between the atoms. At the conduction-band bottom it is so large that the named shells are a poor description. Most metals' empty p shells aren't projected on, so their neighbours' counts and shares take in part of that weight.", "The remaining notes are on the crystal's structure and ground state.", "The crystal lies 6 meV per atom above another structure of this formula, one from the Materials Project in space group P-31m."]}, "run_times": {"this_property": ["Our DFT code, r²SCAN single point with density of states, 2 runs (18 atoms, 108 k-points, 1,014-point k-mesh for the density of states): 9 to 12 s each on 16 vCPUs (AMD EPYC).", "Of these, the runs added for the analysis of the shells (methods run: r²SCAN) used 3.2 vCPU-minutes.", "Of these, the runs added for the analysis of the band edges (methods run: r²SCAN) used 2.4 vCPU-minutes.", "A calculation may also rest on runs that weren't added for it."]}}